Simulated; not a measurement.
{"formula": "CaLaH5", "space_group": "I4_1md", "property": "relaxed structure and formation energy", "method": {"name": "r²SCAN", "program": "dft", "known_error": "On compounds other than oxides and halides in our tests, it missed measured formation enthalpies by 0.06 eV per atom and volumes by 1.6% on average. Its competing phases and elements may have used any of our builds. Put on one zero, their energies agreed within 0.13 meV per atom in nine of ten, but about one magnetic run in fifty ended in another state."}, "notes": ["A learned potential took the relaxation's first steps, and DFT finished it. No distortion of lower symmetry was looked for, except any that an order of spins or orbitals brings, so the crystal may be unstable against one.", "The hull is built from a list of measured and predicted phases of these elements, in the same method. Most of those were relaxed by a learned potential and then loosely by DFT, which in a few left the potential's cell as it was.", "The formation energy leaves out zero-point energy, which matters with so much hydrogen.", "A label such as H1 counts that element's sites, in the structure's order.", "The formation energy is relative to fcc Ca, double hcp La and H₂ molecules.", "Our list of phases has no other structure of this formula, so none was compared.", "The gap in r²SCAN is typically 20 to 30% too narrow, by our tests."], "structure": {"cell": {"a": 5.532, "c": 10.886}, "sites": [["Ca", "4a", 0, 0, 0], ["La", "4a", 0, 0, 0.4722], ["H", "4a", 0, 0, 0.2475], ["H", "16c", 0.2201, 0.2465, 0.8618]], "relaxed_in": "r²SCAN", "before_relaxation": {"source": "a calculated one, made by putting other elements into a structure from the Materials Project or the Crystallography Open Database and relaxing it with the learned potential PET-OMat", "space_group": "I4_1md", "cell": {"a": 5.488, "c": 11.03}, "sites": [["Ca", "4a", 0, 0, 0], ["La", "4a", 0, 0, 0.4737], ["H", "4a", 0, 0, 0.2503], ["H", "16c", 0.2201, 0.2469, 0.8643]]}}, "values": {"formation_energy_eV_per_atom": -0.664, "energy_above_hull_meV_per_atom": 24, "cohesive_energy_eV_per_atom": 3.19, "band_gap_eV": 1.31, "gap_is_direct": true, "least_direct_gap_eV": 1.31, "density_g_per_cm3": 3.67, "volume_Å3_per_atom": 11.9, "magnetic_order": "none", "dimensions_of_bonding": 3, "is_polar": true, "nearest_neighbours_Å": {"Ca–H": 2.37, "La–H": 2.4, "H–H": 2.43}, "neighbours": {"Ca": "11 H (8 at 2.37 to 2.40 and 3 at 2.69 to 2.77 Å)", "La": "11 H (9 at 2.40 to 2.45 and 2 at 2.78 Å)", "H1": "4 H at 2.43 Å, 3 La (1 at 2.45 and 2 at 2.78 Å) and 3 Ca (1 at 2.69 and 2 at 2.77 Å)", "H2": "2 Ca at 2.37 and 2.40 Å and 2 La at 2.40 and 2.41 Å"}, "shortest_distances_of_other_pairs_Å": {"Ca–La": 3.67, "Ca–Ca": 3.88, "La–La": 3.88}, "lowest_mixture_of_other_formulas": [{"formula": "CaLa3H11", "space_group": "C2/m", "share_of_atoms": 0.714, "formation_energy_eV_per_atom": -0.695, "structure_is_from": "our own calculations"}, {"formula": "CaH2", "space_group": "Pnma", "share_of_atoms": 0.286, "formation_energy_eV_per_atom": -0.673, "structure_is_from": "the Materials Project"}], "energy_above_that_mixture_meV_per_atom": 24}, "notes_on_the_results": {"notes": ["Through its 11 H, Ca shares faces with 4 Ca and 6 La, edges with 2 La, and corners with 2 Ca and 1 La. Through its 11 H, La shares faces with 6 Ca and 4 La, edges with 2 Ca, and corners with 1 Ca and 2 La.", "No moments survive from a start with parallel spins.", "The band gap is direct, at Γ."]}, "run_times": {"relaxation_and_ground_state": ["r²SCAN single point, 2 runs (14 atoms): 15 s (75 k-points, spin-polarised) and 16 s (245 k-points) on 4 vCPUs (Intel Xeon).", "r²SCAN relaxation (14 atoms, 75 k-points, 6 steps): 15 s on 4 vCPUs (Intel Xeon).", "r²SCAN single point with band energies, 2 runs (14 atoms, 75 k-points): 11 s (bands at 12 k-points) and 17 s (bands at 61 k-points) on 4 vCPUs (Intel Xeon).", "Together these used 4.9 vCPU-minutes."]}}